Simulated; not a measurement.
{"formula": "Hf2MnNi9", "space_group": "P4/mmm", "property": "orbital make-up of the electronic states", "method": {"name": "r²SCAN, with Löwdin's projections of the states", "program": "our DFT code", "known_error": "In our tests on 61 crystals, our DFT code and VASP agreed within 0.05 eV on a centre and 1 point on a share nine times in ten, but another choice of orbitals often changes a share by 10 to 60% of itself, and typically moves a centre by 0.1 eV, or by 0.3 for an early metal's d and 0.7 for a metal's p."}, "notes": ["Our DFT code projects the states on free atoms' orbitals, made orthogonal by Löwdin's method, and our own script averages over energy, so counts and shares are approximate.", "A shell's centre is the mean energy of the middle 80% of its filled states, over all its element's atoms, and its marks are the means around their 10% and 90% points. Its count includes its share of the bonds, so a formally empty shell has one too.", "Energies are from the Fermi level, and states are counted down to −12 eV, or −17 for Hf 5d. A shell may have gaps between its marks, so its centre is a mean and needn't be a level. Weight in a distant band can pull a mark far out, and the centre too.", "Densities of states are of both spins, and are converged to about 5%, except beside narrow peaks and in dips. Those at the Fermi level are averaged over about 0.1 eV, so beside a steep edge they take in its tail.", "The rest of the states lies in shells that aren't named, such as most elements' outer s, or in no orbital, as between the atoms. Most metals' empty p shells aren't projected on, so their neighbours' counts and shares take in part of that weight.", "These states are calculated without spin–orbit coupling, which would split Hf 5d.", "The remaining notes are on the crystal's structure and ground state.", "r²SCAN can give a metal moments that are too large, or that the real one lacks, and can choose the wrong order."], "caution": "The crystal's structure or ground state is in some doubt; see the notes after the results.", "structure": {"cell": {"a": 3.659, "c": 10.904}, "sites": [["Hf", "2g", 0, 0, 0.3277], ["Mn", "1a", 0, 0, 0], ["Ni", "1c", 0.5, 0.5, 0], ["Ni", "2e", 0, 0.5, 0.5], ["Ni", "2h", 0.5, 0.5, 0.3307], ["Ni", "4i", 0, 0.5, 0.1579]], "relaxed_in": "r²SCAN", "starting_structure": "a calculated one from the Alexandria database"}, "values": {"filled_shells": {"Hf 5d": {"electrons_per_atom": 3.3, "centre_eV": -3.27, "lower_mark_eV": -5.0, "upper_mark_eV": -1.2}, "Mn 3d": {"electrons_per_atom": 5.6, "centre_eV": -2.67, "lower_mark_eV": -4.5, "upper_mark_eV": -0.8}, "Ni 3d": {"electrons_per_atom": 8.8, "centre_eV": -2.07, "lower_mark_eV": -3.7, "upper_mark_eV": -0.8}}, "states_at_the_fermi_level_per_eV_per_atom": 0.39, "mean_states_per_eV_per_atom_in_ranges_from_the_fermi_level": {"−1.5 to 0 eV": 1.67, "−0.3 to 0 eV": 0.52, "0 to 0.3 eV": 0.4, "0 to 1.5 eV": 0.52}, "shares_at_the_fermi_level_percent": {"Ni 3d": 71, "Hf 5d": 8, "Mn 3d": 5, "the rest": 16}, "states_at_the_fermi_level_per_eV_per_atom_of_its_element": {"Hf 5d": 0.19, "Mn 3d": 0.25, "Ni 3d": 0.37}}, "ground_state": {"method": "r²SCAN", "program": "our DFT code", "energy_above_hull_meV_per_atom": 38, "magnetic_order": "ferromagnetic", "kind_of_order_is_decided_in_this_method": false}, "notes_on_the_results": {"notes": ["Within 1.5 eV of the Fermi level the density of states, per eV and atom and averaged over about 0.1 eV, is highest (2.83) at the lower end of that range. Within 1.5 eV of the Fermi level it is lowest (0.076) at +0.50 eV.", "The remaining notes are on the crystal's structure and ground state.", "The magnetic order is undecided, since the lowest states are too close to rank with confidence."]}, "run_times": {"this_property": ["Our DFT code, r²SCAN single point with density of states (12 atoms, 400 k-points, 1,944-point k-mesh for the density of states, spin-polarised): 65 s on 16 vCPUs (AMD EPYC)."]}}